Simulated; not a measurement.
{"formula": "KTl(CN)4", "space_group": "I4_1/a", "property": "lattice thermal conductivity", "of": {"temperature_K": 600}, "method": {"name": "the phonons' Boltzmann equation with three-phonon, four-phonon and isotope scattering, and wave-like tunnelling between branches, on forces from r²SCAN", "program": "The DFT code, phono3py 4.13 and FourPhonon 1.3, with our own scripts for the force constants", "known_error": "In our tests near 300 K, some in PBEsol, crystals that were too anharmonic for this method or had imaginary modes came out at 0.3 to 4 times the measured value."}, "notes": ["Wavevectors q are in the reciprocal axes of the conventional cell.", "The vibrations are calculated without spin–orbit coupling, which can shift them with such heavy atoms.", "The remaining notes are on the crystal's structure and ground state.", "The gap in r²SCAN is typically 20 to 30% too narrow, by our tests."], "caution": "Some of these results are doubtful; see the notes after them.", "values": {"conductivity_W_per_m_K": null}, "structure": {"origin_choice": 2, "cell": {"a": 7.484, "c": 14.771}, "sites": [["K", "4a", 0, 0.25, 0.125], ["Tl", "4b", 0, 0.25, 0.625], ["C", "16f", 0.1537, 0.0653, 0.7105], ["N", "16f", 0.2179, 0.0149, 0.0053]], "relaxed_in": "r²SCAN", "starting_structure": "a measured one from the Crystallography Open Database"}, "ground_state": {"method": "r²SCAN", "program": "dft", "energy_above_hull_meV_per_atom": 493, "magnetic_order": "none"}, "notes_on_the_results": {"notes": ["The conductivity isn't settled, since at 600 K the calculated widths of its phonons are on average 96.1% of their frequencies, counting none as over 100%, and we trust this perturbation theory only up to 8%. Without four-phonon scattering, whose calculated rates are unsure once they are so high, the mean width would be 22.2%. The fitted force constants give no imaginary phonon.", "The solution itself came to 3.25 W/(m K), as a mean over directions. That and the figures below may be far off, and count as no values. In our tests, crystals that were too anharmonic mostly came out at 0.4 to 0.9 times their measured conductivities, but CuI at 4 times. The force constants were fitted to the forces in 70 randomly displaced supercells, with Born charges found by perturbation theory with r²SCAN.", "By direction, the solution came to 3.25 W/(m K) in the plane of a and b, and 3.25 along c.", "The heat capacity is 1.73 MJ/(m³ K). In displacements as large as classical thermal motion's, the cubic forces are 27% of the harmonic ones. The strongest bonds set that figure, which says little of a loosely held atom. Over all the modes, most of which carry little heat, the phonons' widths are on average 96.1% of their frequencies, and would be 22.2% without four-phonon scattering. Four-phonon collisions make 83% of the scattering of those that carry the heat.", "Half of the heat is carried by phonons below 18 cm⁻¹, and nine tenths below 89, in a spectrum that reaches 2237 and whose widest gap runs from 361 to 2235. Half is carried by free paths of over 0.30 nm, in modes that hold 0.48% of the heat capacity. Half is carried by phonons that are faster than 1.2 km/s, and half by those that live longer than 0.21 ps. These medians follow whichever modes still carry the heat, so more scattering can raise them.", "By frequency, in steps of 20 cm⁻¹ from zero, the shares of the heat are 54, 27, 4, 4, 4, 3 and 3%, with 2% above 140. By branch, counted from the lowest at each wavevector, the first 6 carry 24, 27, 27, 2, 2 and 2%, and the other 54 together 16%.", "These are the 8 modes with the largest shares of the heat on this mesh of 294 wavevectors, each with its number of equivalent wavevectors, its frequency, speed and lifetime, and their joint share: branch 3 at q = (1/7, 0, 0), ×4, 16 cm⁻¹, 2.4 km/s, 0.73 ps, 11.6%; branch 2 at q = (1/7, 0, 0), ×4, 8 cm⁻¹, 1.3 km/s, 1.3 ps, 6.1%; branch 2 at q = (1/7, 0, 1/3), ×8, 13 cm⁻¹, 1.2 km/s, 0.51 ps, 4.2%; branch 1 at q = (1/7, 0, 0), ×4, 6 cm⁻¹, 1.7 km/s, 0.54 ps, 4.2%; branch 1 at q = (1/7, 1/7, 0), ×4, 11 cm⁻¹, 1.7 km/s, 0.45 ps, 3.4%; branch 3 at q = (1/7, 1/7, 0), ×4, 20 cm⁻¹, 2.1 km/s, 0.27 ps, 3.0%; branch 3 at q = (1/7, 0, 1/3), ×8, 23 cm⁻¹, 2.1 km/s, 0.13 ps, 3.0%; branch 2 at q = (1/7, 1/7, 0), ×4, 11 cm⁻¹, 1.1 km/s, 0.87 ps, 2.8%. The modes nearest Γ also stand for the longer waves that the mesh misses, so their shares, and those of the lowest frequencies, depend on the mesh. The four-phonon rates are sampled at random, so the lifetime and share of a mode that is scattered mostly that way can be far off.", "It would be 2% higher without four-phonon scattering, the same with one isotope of each element, and the same by relaxation times. Tunnelling between modes gives 100% of it, or 3.2 W/(m K), which is left out of the shares of the heat above. In grains of 100 nm, whose walls scatter every phonon, it is 3.25 W/(m K), or 100% as much. That includes 3.2 W/(m K) of tunnelling, which was calculated again with the walls' scattering added to the modes' widths. Of the heat in those grains, tunnelling aside, half is carried below 18 cm⁻¹ and nine tenths below 89, and the lowest three branches carry 77%. Tunnelling isn't calculated again for the mean values without four-phonon scattering and with one isotope of each element, but is held at 3.2 W/(m K).", "By the fitted force constants, the lowest optical mode at Γ is 47 cm⁻¹, moving the atoms mostly perpendicular to c, with 84% of its kinetic energy on Tl; and the lowest mode of the waves that double the cell, at the zone-boundary point q = (0, 0, 1), is 21 cm⁻¹, moving the atoms mostly perpendicular to c, with 48% of its kinetic energy on Tl, 23% on N, 16% on K and 13% on C. Under 40 cm⁻¹ the fit can be off by tens of cm⁻¹, and can hide a weak instability. A mode can be low because its atoms are heavy, so these shares needn't show which atom is held most loosely.", "At 600 K its phonons are strongly damped. Heat then also shifts their frequencies, which is left out, and can change the value by a third or more. The widths and the four-phonon share may be too high, and the conductivity too low, since the crystal has stiff bonds, with phonons up to 2237 cm⁻¹, and where such bonds swing, as in a molecular ion, this method can overstate four-phonon scattering.", "In its harmonic spectrum, by frozen waves, a mode at Γ or on the zone's boundary is too soft, beside the calculation's noise, to be sure of its frequency or that it's real."]}, "run_times": {"this_property": ["Drawing of randomly displaced supercells: 3 s on 4 vCPUs (AMD EPYC).", "r²SCAN single point, 74 runs: from 5 s (60 atoms, 4 k-points) to 45 s (80 atoms, 4 k-points) on 16 vCPUs (Intel Xeon), summing to 16 min.", "r²SCAN DFPT permittivity and Born charges with their ground state (20 atoms, 3×3×3 k-mesh, further k-points of its own for the field's response): 19 s on 16 vCPUs (Intel Xeon).", "phono3py and FourPhonon, phonon Boltzmann transport with three-phonon scattering and randomly sampled four-phonon processes, after a fit of force constants to given forces (20 atoms, 294 three-phonon q-points): 4.9 min on 16 vCPUs (AMD EPYC).", "Together these used 5.6 vCPU-hours."]}}